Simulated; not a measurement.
{"formula": "BaCa2VF8", "space_group": "P2/m", "property": "magnetocrystalline anisotropy and orbital moments", "method": {"name": "r²SCAN with spin–orbit coupling, in the projected form, by second variation", "program": "dft", "known_error": "On insulators with first-row d³ or high-spin d⁵ ions in our tests, it missed the measured anisotropy by up to 0.35 meV per magnetic atom. On eight of those in the DFT code, second variation missed by up to 0.13 meV, which was half of that crystal's measured value, and gave the wrong sign for one with a tiny anisotropy. r²SCAN has no unique form for spins that can tilt. On 60 random magnets with small cells, in the DFT code but with older PAW data and coarser k-meshes, the spin–orbit part in its multicollinear form, which we trust less, differed from the projected form's by a median of 21%, and had the other sign for 6. In the projected form, second variation came within 10% of self-consistent runs for 56 of the 58 of those that had both."}, "notes": ["These values belong to the calculated collinear order, which may well not be the real one, and another order would have others.", "The anisotropy is for 0 K, and includes the dipolar energy. We haven't tested the orbital moments against measurements.", "The remaining notes are on the crystal's structure and ground state.", "In our tests on five chlorides and bromides, the gap in r²SCAN with a U was up to 1.5 eV too narrow. We have tested no fluoride, whose gap may be several eV too narrow.", "r²SCAN+U can choose the wrong magnetic order, or give one to a crystal that really has none."], "caution": "Some of these results are doubtful; see the notes after them.", "values": {"anisotropy_constant_MJ_per_m3": 0.074, "anisotropy_energy_meV_per_magnetic_atom": 0.081, "easy_axis": "[1 0 −0.27]", "hard_axis": "[0.56 0 1]", "direction_is_clear_of_the_known_error": false, "spin_magnetisation_T": 0.2, "orbital_moments_μB": {"spins along [1 0 −0.27]": {"V": -0.032}, "spins along b": {"V": -0.028}}}, "structure": {"cell": {"a": 4.169, "b": 7.606, "c": 5.529, "beta": 94.06}, "sites": [["Ba", "1a", 0, 0, 0], ["Ca", "2l", 0.5, 0.269, 0.5], ["V", "1b", 0, 0.5, 0], ["F", "2m", 0.5118, 0, 0.2765], ["F", "2n", 0.4245, 0.5, 0.2393], ["F", "4o", 0.0496, 0.2866, 0.745]], "relaxed_in": "r²SCAN+U (U = 1 eV on V)", "starting_structure": "a calculated one from the Alexandria database"}, "ground_state": {"method": "r²SCAN+U", "program": "dft", "energy_above_hull_meV_per_atom": 100, "magnetic_order": "ferromagnetic", "kind_of_order_is_decided_in_this_method": false}, "notes_on_the_results": {"notes": ["Spin–orbit coupling is added to the collinear state by second variation. In r²SCAN the spin moments within atomic spheres are V 2.32 μB. This calculation leaves out the U, so its moments and gap differ from the ground state's. Without spin–orbit coupling, and on a rough k-mesh, the gap is about 2.1 eV.", "The easiest direction comes out as [1 0 −0.27]. Spins along b cost 0.081 meV per magnetic atom more, and along [0.56 0 1], the hardest, 0.103. The barrier between the first two is K = 0.074 MJ/m³. In our tests on insulators semilocal functionals have missed by as much as this K, so which direction is easiest is in some doubt.", "In meV per magnetic atom, the energy along b less that along [1 0 −0.27] is made of +0.064 from spin–orbit coupling in second variation and +0.017 from the dipolar fields between the atoms (without a sample's shape). Half the change in each element's spin–orbit energy is Ba +0.000, Ca +0.000, V +0.064, F +0.000. That splits what two elements cause together equally between them, and would add up to the first part if second order were exact.", "Orbital moments are means over a site's atoms, projected on orthogonalised (Löwdin) atomic orbitals, in second variation, and positive where parallel to the atom's spin.", "The anisotropy field 2|K|/M would be 0.93 T and the hardness 1.53, but no field, magnetic hardness or energy product is given as a value where μ₀M is under 0.2 T.", "The dipolar part is summed over the spin density of the run without spin–orbit coupling. It leaves out each atom's field on itself, taking an atom to be all the points that lie nearest to it. With touching spheres as the atoms, it would be +0.025 meV per magnetic atom, in place of +0.017.", "In its projected form, r²SCAN sees the spin density only along the direction that is being tested, so a tilt of the spins away from that direction has no exchange field.", "The finest k-mesh has 576 points, with a smearing of 0.05 eV. The directions are compared by their free energies at that smearing. The PAW data and the cutoff, of 627 eV, are the defaults of the DFT code.", "The remaining notes are on the crystal's structure and ground state.", "The magnetic order is undecided, since the lowest states are too close to rank with confidence.", "The gap depends on the order: in r²SCAN+U and on the same k-points, another state, with opposed spins and no net moment, has a gap that is 0.06 eV wider."]}, "run_times": {"this_property": ["r²SCAN single point (12 atoms, 72 k-points, spin-polarised): 30 s on 4 vCPUs (Intel Xeon).", "NumPy and SciPy, dipolar sum over the spin density: 10 s on 4 vCPUs (Intel Xeon).", "r²SCAN single point with force-theorem magnetic anisotropy, continued from the converged state (12 atoms, 72 k-points, 576-point k-mesh for the non-self-consistent bands, spin-polarised): 5.0 min on 4 vCPUs (Intel Xeon).", "Together these used 23 vCPU-minutes."]}}